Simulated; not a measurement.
{"formula": "Sr2ScInSe5", "space_group": "Cmc2_1", "property": "spin–orbit splittings at the band edges", "method": {"name": "r²SCAN with spin–orbit coupling", "program": "dft", "known_error": "In our tests on 11 semiconductors with no atom heavier than tellurium, r²SCAN's split-off energies were typically 5% under the measured ones (in Carrier and Wei, arXiv:cond-mat/0403409), while its gaps are usually too narrow, and its spin splittings have had only one test against measurement (Sakano et al., arXiv:1205.3005)."}, "notes": ["The bands, and so the gap, were made self-consistent with spin–orbit coupling, with no atom moved.", "Coordinates of k are in the reciprocal axes of the conventional cell.", "The remaining notes are on the crystal's structure and ground state.", "The gap in r²SCAN+rVV10 is typically 20 to 30% too narrow, by our tests."], "caution": "Some of these results are doubtful; see the notes after them.", "structure": {"cell": {"a": 4.092, "b": 18.004, "c": 12.926}, "sites": [["Sr", "4a", 0, 0.1155, 0], ["Sr", "4a", 0, 0.1354, 0.3679], ["Sc", "4a", 0, 0.2143, 0.6592], ["In", "4a", 0, 0.4491, 0.2383], ["Se", "4a", 0, 0.0545, 0.6186], ["Se", "4a", 0, 0.2866, 0.0216], ["Se", "4a", 0, 0.3084, 0.3063], ["Se", "4a", 0, 0.3587, 0.6798], ["Se", "4a", 0, 0.4939, 0.9149]], "relaxed_in": "r²SCAN+rVV10", "starting_structure": "a calculated one from the Alexandria database"}, "values": {"r²SCAN_gap_without_the_coupling_eV": 1.79, "r²SCAN_gap_with_the_coupling_eV": 1.71, "valence_top_at": "near k = (0, 0.08, 0)", "conduction_bottom_at": "zone-boundary point k = (0, 1, 0)", "valence_spin_splitting_meV": 18, "valence_spin_splitting_coefficient_α_eV_Å": 0.36, "conduction_spin_splitting_meV": 0, "conduction_spin_splitting_coefficient_α_eV_Å": "under 0.05"}, "ground_state": {"method": "r²SCAN+rVV10", "program": "dft", "energy_above_hull_meV_per_atom": 18, "magnetic_order": "none"}, "notes_on_the_results": {"notes": ["Without the coupling, the valence edge at Γ has three levels within 107 meV. With it, the second pair of levels there lies 42 meV lower than the first, and the third 277 meV lower. The closest fit to one threefold level has a split-off energy of 245 meV. That doesn't count as a value, since without the coupling another level lies only 229 meV beyond them, and may be among those pairs.", "Without the coupling, the conduction edge isn't a threefold level that lies clear of the other bands, so it gets no split-off energy.", "Spins at the valence edge: the band's two branches lie 18 meV apart. The edge lies 0.029 Å⁻¹ from Γ, where time reversal makes them meet, and 3.8 meV higher than the band there. Near Γ they part by 2αk, with a linear coefficient α of 0.36 eV Å along [0 1 0] and next to nothing across it. The spins keep mostly to one axis, along [1 0 0]. Their component along it makes up 100% of their squared length, with each direction of k weighted by its splitting squared. Rashba's pattern makes up 52% of the spins' squared length, with the same weights.", "Spins at the conduction edge: the band's two branches lie within 1 meV of each other. Near the zone-boundary point k = (0, 1, 0) they have no splitting that is linear in k, or one with a coefficient under 0.05 eV Å. The fit gives about 0.019, which is too small to be resolved here."]}, "run_times": {"this_property": ["r²SCAN single point, 2 runs (18 atoms): 20 s (20 k-points) and 51 s (80 k-points) on 4 vCPUs (AMD EPYC).", "r²SCAN single point with band energies (18 atoms, 20 k-points, bands at 48 k-points): 22 s on 16 vCPUs (AMD EPYC).", "r²SCAN single point with band energies, 3 runs (18 atoms, 20 k-points, bands at 8 k-points): 24 to 28 s each on 4 vCPUs (AMD EPYC), summing to 78 s.", "r²SCAN+SOC single point with band energies (18 atoms, 20 k-points, with a search for the band edges over many further k-points): 3.2 min on 16 vCPUs (AMD EPYC).", "Together these used 67 vCPU-minutes."]}}